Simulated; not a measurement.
{"material": "amorphous Ti₆₅Nb₃₅ oxide", "family": "optical oxide films and glasses", "design": {"base": "Nb", "second": "Ti", "second_percent": 65, "third": null, "third_percent": 0, "fourth": null, "fourth_percent": 0}, "nominal_atomic_percent": {"Nb": 11.02, "O": 68.5, "Ti": 20.47}, "method": "One cell of this glass, which learned potentials quenched from the melt and DFT then relaxed. One cell's values scatter about the glass's. Springs kept the hot anions from pairing. So fast a quench leaves more disorder than a real glass has, and the composition may really crystallise or unmix. VASP then calculated the cells in r²SCAN+rVV10 at one k-point, without spin. A cell counts as relaxed if no force is over 0.15 eV/Å. A learned potential proposes how the ions follow a strain or a field, and directions in which it slides are pinned. That can leave one cell's modulus a fifth too high. The moduli are Voigt's averages, an upper bound. Neighbours are counted within 1.32 times the cation's usual distance to its three nearest anions, and their means are over the cations. The mean bond length averages each kind of bond's median. The formation energy is from the elements' crystals and molecules, whose runs had their own cutoff and k-meshes, with no correction. The electrons' responses are plain r²SCAN's. The spectrum is of independent electrons on a finer mesh, with the empty bands raised by HSE06's shift. Tauc's line is fitted where α is 30,000 to 200,000 per cm, and no gap is given where it ends well below the cells' lowest transitions. The index is at 633 nm, from ε∞ in a finite field, with that spectrum's dispersion.", "check_against_measurements": {"summary": "Against measurements on dense films and bulk glasses of oxides and oxynitrides, this method's mean error, and its root-mean-square error in a change, were: density 1% low and 5% (45 cases); Young's modulus 18% low and 21% (29 cases); index 1% high and 3% (34 cases); dielectric constant κ 3% low and 37% (76 cases); Tauc gap 13% low and 23% (31 cases, and 1 with no value). Over amorphous materials of all sorts, they were 1% high and 2% for 50 bond lengths, and 1% high and 13% for 53 coordination numbers. No formation energy or thermal conductivity was compared.", "properties": {"density": {"bar": "met", "least_change_taken_as_resolved": "12%"}, "Young's modulus": {"bar": "missed, with an error in a change of 21% (23% among films), against a bar of 11% and 64% for predicting no change", "least_change_taken_as_resolved": "26%"}, "refractive index": {"bar": "missed, with an error in a change of 4.1% among films, against a bar of 3.5% and 19% for predicting no change", "least_change_taken_as_resolved": "7%"}, "dielectric constant κ": {"bar": "missed, with an error in a change of 37% (45% among films), against a bar of 15% and 90% for predicting no change", "least_change_taken_as_resolved": "57%"}, "Tauc gap": {"bar": "missed, with an error in a change of 23%, against a bar of 9% and 39% for predicting no change", "least_change_taken_as_resolved": "26%"}, "mean bond length": {"bar": "missed, with an error in a change of 2.7% among films, against a bar of 2% and 22% for predicting no change", "least_change_taken_as_resolved": "4%"}, "mean coordination number": {"bar": "missed, with an error in a change of 13% (15% among films), against a bar of 10% and 69% for predicting no change", "least_change_taken_as_resolved": "17%"}}}, "atoms_in_the_cell": {"Nb": 12, "O": 70, "Ti": 20}, "density_g_per_cm3": 4.285, "youngs_modulus_gpa": 105.288, "mean_coordination": 5.656, "mean_bond_length_angstrom": 1.955, "formation_energy_ev_per_atom": -3.097, "static_dielectric_constant": 32.554, "refractive_index": 2.384, "tauc_gap_ev": 3.886, "bulk_modulus_gpa": 78.426, "shear_modulus_gpa": 41.249, "electronic_dielectric_constant": 5.338, "hse06_gap_between_levels_at_gamma_ev": 3.997, "failures": [], "structure_from_the_learned_potential": {"cubic_cell_side_angstrom": 10.758, "positions_angstrom": {"Nb": [[2.3, 7.636, 4.0], [5.725, 6.26, 3.432], [7.565, 3.393, 2.448], [5.867, 4.218, 10.316], [5.019, 9.64, 2.33], [4.796, 7.273, 6.443], [8.912, 10.073, 6.532], [10.476, 8.837, 9.549], [2.278, 6.318, 0.233], [2.525, 4.566, 3.157], [9.34, 2.876, 9.088], [2.783, 2.47, 0.321]], "O": [[7.376, 0.351, 5.501], [8.433, 6.168, 7.195], [7.58, 9.23, 7.645], [2.167, 5.746, 4.566], [3.082, 7.956, 0.199], [9.742, 10.092, 8.529], [6.116, 7.806, 2.36], [4.265, 9.574, 9.053], [8.312, 6.572, 1.035], [5.678, 0.335, 7.554], [9.132, 7.48, 9.48], [9.352, 1.495, 10.206], [0.539, 4.938, 6.65], [2.094, 6.05, 9.03], [9.273, 6.129, 4.895], [2.585, 0.798, 10.324], [2.431, 3.441, 9.574], [7.33, 3.131, 9.55], [4.713, 2.782, 0.112], [0.867, 2.286, 1.026], [4.518, 5.244, 2.604], [9.402, 3.82, 1.751], [6.625, 4.632, 1.16], [9.459, 0.695, 1.872], [7.29, 5.078, 3.625], [2.31, 6.564, 2.365], [6.505, 3.699, 5.852], [0.618, 0.476, 3.194], [8.094, 1.762, 7.591], [2.776, 3.502, 7.113], [1.638, 9.236, 8.762], [5.759, 7.65, 7.994], [6.341, 6.443, 5.423], [3.484, 8.819, 2.944], [9.067, 8.66, 2.614], [5.968, 2.755, 3.285], [5.159, 3.05, 8.173], [6.781, 8.403, 10.19], [2.974, 7.607, 6.7], [1.63, 1.751, 5.508], [0.606, 7.506, 5.307], [3.23, 2.464, 2.378], [2.349, 4.534, 1.129], [0.218, 10.008, 6.481], [6.79, 0.357, 9.788], [0.094, 7.654, 7.755], [7.277, 2.006, 1.212], [0.949, 3.515, 3.41], [0.782, 9.58, 0.406], [0.117, 2.54, 7.994], [6.876, 5.638, 9.359], [0.729, 8.586, 3.094], [4.3, 5.312, 9.999], [4.441, 5.358, 7.036], [0.462, 6.687, 0.209], [3.783, 3.751, 4.566], [2.209, 9.539, 5.185], [9.005, 3.77, 6.094], [9.788, 1.009, 5.581], [5.189, 9.096, 5.785], [6.945, 10.037, 1.609], [4.26, 7.061, 4.447], [9.017, 8.776, 5.328], [10.344, 6.182, 2.585], [4.287, 10.276, 0.856], [9.107, 9.489, 0.32], [9.766, 4.419, 9.996], [5.025, 0.235, 3.678], [4.599, 1.697, 5.659], [8.637, 2.489, 3.751]], "Ti": [[7.741, 8.335, 1.05], [6.49, 1.729, 8.497], [10.636, 2.303, 2.419], [4.751, 3.521, 6.362], [10.297, 6.362, 6.493], [3.218, 4.802, 8.535], [2.912, 9.722, 10.177], [4.398, 2.144, 3.733], [8.403, 2.147, 5.572], [0.964, 0.2, 4.998], [5.576, 0.063, 5.683], [6.09, 9.577, 8.852], [1.114, 3.16, 6.621], [1.455, 8.678, 6.921], [7.556, 7.064, 8.654], [10.519, 9.844, 1.93], [9.983, 7.506, 3.736], [9.769, 5.568, 0.927], [7.8, 5.159, 5.63], [8.065, 0.513, 0.631]]}}, "structure_relaxed_by_dft": {"cubic_cell_side_angstrom": 10.735, "positions_angstrom": {"Nb": [[2.314, 7.629, 4.002], [5.721, 6.228, 3.391], [7.53, 3.378, 2.434], [5.858, 4.225, 10.289], [5.026, 9.63, 2.312], [4.801, 7.232, 6.413], [8.907, 10.032, 6.526], [10.462, 8.818, 9.544], [2.307, 6.306, 0.229], [2.504, 4.563, 3.158], [9.327, 2.874, 9.051], [2.753, 2.492, 0.309]], "O": [[7.367, 0.35, 5.501], [8.41, 6.147, 7.186], [7.582, 9.173, 7.648], [2.169, 5.748, 4.587], [3.099, 7.95, 0.215], [9.739, 10.077, 8.523], [6.1, 7.776, 2.312], [4.238, 9.552, 9.042], [8.313, 6.541, 1.042], [5.664, 0.325, 7.536], [9.096, 7.467, 9.492], [9.324, 1.499, 10.179], [0.568, 4.931, 6.666], [2.084, 6.077, 8.993], [9.268, 6.103, 4.894], [2.572, 0.814, 10.263], [2.383, 3.466, 9.546], [7.315, 3.135, 9.522], [4.681, 2.802, 0.109], [0.852, 2.28, 1.013], [4.498, 5.208, 2.588], [9.375, 3.796, 1.741], [6.608, 4.641, 1.172], [9.424, 0.705, 1.874], [7.288, 5.059, 3.624], [2.313, 6.55, 2.366], [6.505, 3.688, 5.848], [0.607, 0.475, 3.181], [8.081, 1.737, 7.582], [2.784, 3.48, 7.094], [1.632, 9.203, 8.745], [5.733, 7.637, 7.98], [6.354, 6.434, 5.395], [3.507, 8.794, 2.956], [9.059, 8.635, 2.604], [5.948, 2.746, 3.298], [5.148, 3.042, 8.158], [6.755, 8.392, 10.17], [2.973, 7.603, 6.643], [1.642, 1.748, 5.472], [0.601, 7.489, 5.315], [3.21, 2.469, 2.373], [2.314, 4.519, 1.134], [0.222, 9.981, 6.469], [6.768, 0.35, 9.766], [0.075, 7.639, 7.756], [7.234, 2.003, 1.197], [0.926, 3.52, 3.418], [0.801, 9.564, 0.411], [0.133, 2.505, 7.966], [6.825, 5.648, 9.348], [0.732, 8.575, 3.102], [4.254, 5.317, 9.987], [4.434, 5.347, 7.015], [0.48, 6.685, 0.203], [3.768, 3.745, 4.567], [2.204, 9.525, 5.167], [9.01, 3.754, 6.127], [9.771, 0.996, 5.558], [5.204, 9.061, 5.76], [6.936, 10.01, 1.602], [4.274, 7.017, 4.426], [8.996, 8.744, 5.314], [10.351, 6.149, 2.587], [4.257, 10.288, 0.868], [9.098, 9.48, 0.328], [9.759, 4.416, 9.962], [5.026, 0.239, 3.677], [4.585, 1.695, 5.659], [8.624, 2.501, 3.753]], "Ti": [[7.719, 8.293, 1.022], [6.473, 1.72, 8.482], [10.598, 2.31, 2.412], [4.73, 3.497, 6.355], [10.282, 6.34, 6.496], [3.191, 4.818, 8.5], [2.873, 9.718, 10.174], [4.366, 2.133, 3.729], [8.395, 2.153, 5.567], [0.954, 0.204, 4.976], [5.571, 0.052, 5.656], [6.041, 9.553, 8.808], [1.115, 3.147, 6.602], [1.45, 8.646, 6.904], [7.546, 7.068, 8.626], [10.486, 9.83, 1.93], [9.974, 7.483, 3.731], [9.78, 5.55, 0.92], [7.784, 5.142, 5.609], [8.044, 0.511, 0.614]]}}, "run_times": ["melt and quench on the learned potential PET-MAD-S 1.6 (with VASP's single points, to correct its pressure), 6 runs (98 to 102 atoms): 5,033 to 8,087 s each on 4 vCPUs (AMD EPYC).", "r²SCAN+rVV10 relaxation in VASP, 6 runs (98 to 102 atoms): 756 to 7,701 s each on 16 vCPUs (AMD EPYC).", "r²SCAN response to a field in VASP, 4 runs (98 to 102 atoms): 1,567 to 8,164 s each on 16 vCPUs (AMD EPYC, Intel Xeon).", "r²SCAN+rVV10 force constants in VASP, 4 runs (98 to 102 atoms): 1,047 to 1,308 s each on 16 vCPUs (AMD EPYC).", "r²SCAN+rVV10 elastic constants in VASP, 6 runs (98 to 102 atoms): 1,153 to 2,201 s each on 16 vCPUs (AMD EPYC, Intel Xeon).", "HSE06 levels in VASP, 4 runs (98 to 102 atoms): 237 to 307 s each on 16 vCPUs (AMD EPYC, Intel Xeon).", "r²SCAN optical spectrum in VASP, 4 runs (98 to 102 atoms): 541 to 1,094 s each on 16 vCPUs (AMD EPYC, Intel Xeon)."]}